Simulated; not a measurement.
{"formula": "CsBO2", "space_group": "R-3c", "property": "Seebeck coefficient against doping and temperature", "of": {"carriers": "electrons"}, "method": {"name": "Boltzmann equation at a constant relaxation time, on r²SCAN's bands with spin–orbit coupling", "program": "The DFT code and BoltzTraP2 26.3.1", "known_error": "In our only tests with gaps over 1 eV in r²SCAN, on three oxides and TiCoSb, whose gaps reach 2.2 eV, it fell short of all 14 measured coefficients, typically by a third."}, "notes": ["BoltzTraP2 interpolated the bands from 55 k-points that symmetry leaves distinct, and misses further points near the edges by about 1 meV.", "Each mass is that of one parabolic band with as many electrons and the same conductivity or Seebeck coefficient.", "The values without an axis are for grains of all orientations side by side.", "While one sign of carrier conducts, the coefficient depends on how the relaxation time changes with energy, and not on its length. The second set of values has scattering in proportion to the density of states, which in doped crystals missed measurements by more, nearly always falling short, and sometimes had the wrong sign.", "The highest power factor is sought among the dopings of 10¹⁷ to 10²¹ per cm³ that give the coefficient the carriers' own sign, and leave the Fermi level within 0.5 eV of the gap.", "Doping only moves the Fermi level in the static crystal's bands, which is crude at 10²¹ per cm³. Phonon drag and polarons are left out, and whether the crystal can be so doped or so heated isn't calculated.", "The remaining notes are on the crystal's structure and ground state.", "The gap in r²SCAN is typically 20 to 30% too narrow, by our tests."], "caution": "Some of these results are doubtful; see the notes after them.", "values": {"net_doping_per_cm3": [1e+18, 1e+19, 1e+20, 1e+21], "seebeck_coefficient_microvolt_per_K": {"300 K": [-414, -222, -73, null], "600 K": [-504, -308, -132, null], "900 K": [-557, -360, -175, null]}, "seebeck_coefficient_with_scattering_by_density_of_states_microvolt_per_K": {"300 K": [-364, -178, -47, null], "600 K": [-454, -260, -92, null], "900 K": [-505, -309, -128, null]}, "seebeck_coefficient_by_axis_microvolt_per_K": {"a": {"300 K": [-413, -221, -73, null], "600 K": [-503, -307, -130, null], "900 K": [-555, -358, -172, null]}, "c": {"300 K": [-414, -223, -74, null], "600 K": [-505, -310, -134, null], "900 K": [-561, -364, -179, null]}}, "conductivity_over_relaxation_time_1e18_per_ohm_m_s": {"300 K": [0.052, 0.52, 5.0, null], "600 K": [0.05, 0.5, 4.9, null], "900 K": [0.049, 0.48, 4.7, null]}, "conductivity_over_relaxation_time_by_axis_1e18_per_ohm_m_s": {"a": {"300 K": [0.046, 0.46, 4.4, null], "600 K": [0.044, 0.44, 4.3, null], "900 K": [0.043, 0.42, 4.1, null]}, "c": {"300 K": [0.064, 0.64, 6.2, null], "600 K": [0.062, 0.62, 6.1, null], "900 K": [0.061, 0.61, 6.0, null]}}, "fermi_level_above_the_conduction_band_bottom_eV": {"300 K": [-0.06, 0.01, 0.14, null], "600 K": [-0.17, -0.05, 0.12, null], "900 K": [-0.31, -0.13, 0.09, null]}, "conductivity_mass_in_electron_masses": {"300 K": [0.54, 0.54, 0.57, null], "600 K": [0.56, 0.56, 0.58, null], "900 K": [0.58, 0.58, 0.6, null]}, "seebeck_mass_in_electron_masses": {"300 K": [0.54, 0.54, 0.55, null], "600 K": [0.54, 0.54, 0.55, null], "900 K": [0.55, 0.55, 0.55, null]}, "highest_power_factor_over_relaxation_time_1e10_W_per_m_K2_s": {"300 K": 3.1, "600 K": 8.4, "900 K": 15}, "doping_at_that_power_factor_per_cm3": {"300 K": 4e+19, "600 K": 9e+19, "900 K": 2e+20}, "seebeck_coefficient_at_that_power_factor_microvolt_per_K": {"300 K": -130, "600 K": -137, "900 K": -138}, "gap_of_these_bands_eV": 4.38}, "structure": {"cell": {"a": 13.704, "c": 8.364}, "sites": [["Cs", "18e", 0.4407, 0, 0.25], ["B", "18e", 0.1056, 0, 0.25], ["O", "18e", 0.2017, 0, 0.25], ["O", "18e", 0.8992, 0, 0.25]], "relaxed_in": "r²SCAN", "starting_structure": "a measured one from the Crystallography Open Database"}, "ground_state": {"method": "r²SCAN", "program": "dft", "energy_above_hull_meV_per_atom": 0, "magnetic_order": "none"}, "notes_on_the_results": {"notes": ["The bands have a gap of 4.38 eV, against a gap of 4.39 eV without spin–orbit coupling.", "Within 0.3 eV of their bottom, the conduction bands have minima at Γ (one valley).", "A null Seebeck coefficient at one doping is where the Fermi level would lie over 0.5 eV beyond the gap, which wasn't calculated."]}, "run_times": {"this_property": ["r²SCAN+SOC single point with band energies, 3 runs (24 atoms, 3×3×3 k-mesh): from 15 s (bands at 18 k-points) to 23 s (bands at 50 k-points) on 16 vCPUs, summing to 57 s.", "BoltzTraP2, band interpolation and Boltzmann transport (24 atoms, 13 bands, 55 irreducible k-points): 4 s on 4 vCPUs (Intel Xeon).", "BoltzTraP2, band interpolation and search for valleys (24 atoms, 13 bands, 55 irreducible k-points): 2 s on 4 vCPUs (Intel Xeon).", "Together these used 16 vCPU-minutes."]}}